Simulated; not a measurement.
{"material": "amorphous La₀.₆Hf₀.₄O₁.₄₆N₀.₁₆ on 4H-SiC", "family": "amorphous insulators on GaN and silicon carbide", "design": {"channel": "4H-SiC", "host": "La", "guest": "Hf", "share": 0.4, "nitrogen": 0.1}, "what": "one periodic stack of amorphous La₀.₆Hf₀.₄O₁.₄₆N₀.₁₆ and 4H-SiC(0001), with two interfaces", "formula": "Hf14La21C120H24N7O61Si120", "method": "Quenched from the melt with the learned potential PET-MAD, and partly relaxed in r²SCAN with the channel's inner planes held. The barriers use this stack's line-up, HSE06 edges for the channel, and dielectric-dependent PBE0 edges for the vibrating glass. The channel is two mirrored halves, whose backs are capped with hydrogen and face each other across a gap.", "check_against_measurements": {"summary": "Barriers for holes were compared with 18 photoemission values from three groups, mostly of simple oxides on GaN. A change of insulator within one group's values was 0.63 eV off, against 1.03 eV for predicting no change, but among the metal oxides alone it was hardly better than predicting no change. Barriers for electrons failed the same check (1.6 eV off, no better than no change), and oxynitrides, the interface's own dipole and the other properties are unchecked.", "properties": {"barrier for holes": {"bar": "missed, with an error in a change of 0.63 eV, where 0.5 was allowed and predicting no change gives 1.03", "least_change_taken_as_resolved": "0.65 eV"}}, "failed": {"barrier for electrons": "an error in a change of 1.63 eV, against a bar of 0.50 and 1.60 for predicting no change"}}, "known_limit": "Against 12 measured cases on GaN and SiC, ten of this method's conduction edges were within about 0.8 eV, as often high as low. MgO's was about 3 eV too low, and that of an oxide of Al and Ti 1.5 eV too high. So a change in the barrier for electrons between insulators was no better than predicting none.", "caveats": ["By our own rule, a cell is partly crystallised if its cations' strongest Bragg peak is over half a perfect crystal's. Glassy ones have 0.15 to 0.4 of it, and some lie between.", "The hybrid's gaps of these glasses can miss those of real films by about 2 eV either way. Silica's is 9.9 eV against a measured 8.9 (Afanas'ev and Stesmans, 2000), and MgO's barriers on GaN are 2.3 eV for holes and 0.1 for electrons, against a measured 1.2 and 2.8 (Supardan and colleagues, 2019)."], "quench_ps": 13.8, "partly_crystallised": false, "strongest_bragg_peak_of_the_cations": 0.385, "barriers_ev": {"electrons": 0.031, "holes": 1.409}, "r2scan_gap_at_one_k_point_ev": 1.715, "largest_force_left_ev_angstrom": 0.393, "structure_from_learned_potential": {"lattice_angstrom": [[9.228, 5.328, 0.0], [-9.228, 5.328, 0.0], [0.0, 0.0, 45.79]], "sites_fractional": [["Si", 0.9994, 0.5054, 0.6011], ["Si", 0.1661, 0.8342, 0.5946], ["Si", 0.0017, 0.0006, 0.6004], ["Si", 0.166, 0.3415, 0.5992], ["Si", 0.3339, 0.6677, 0.5973], ["Si", 0.3321, 0.1707, 0.5979], ["Si", 0.4969, 0.4995, 0.5988], ["Si", 0.665, 0.8322, 0.6002], ["Si", 0.4965, 0.0026, 0.5975], ["Si", 0.6614, 0.3311, 0.5987], ["Si", 0.8272, 0.666, 0.5979], ["Si", 0.8324, 0.1702, 0.6022], ["C", 0.1662, 0.6669, 0.5842], ["C", 0.331, 0.0032, 0.5836], ["C", 0.1647, 0.1708, 0.5856], ["C", 0.3326, 0.5016, 0.584], ["C", 0.5, 0.8362, 0.5849], ["C", 0.4983, 0.3342, 0.5841], ["C", 0.6629, 0.667, 0.5843], ["C", 0.8337, 0.0016, 0.5871], ["C", 0.6658, 0.1669, 0.585], ["C", 0.8308, 0.4997, 0.5856], ["C", 0.9973, 0.8333, 0.5845], ["C", 0.9977, 0.337, 0.586], ["Si", 0.1662, 0.6661, 0.5432], ["Si", 0.333, 0.0006, 0.5428], ["Si", 0.1658, 0.1677, 0.5441], ["Si", 0.3331, 0.4999, 0.5434], ["Si", 0.5007, 0.8339, 0.5437], ["Si", 0.4999, 0.3337, 0.5434], ["Si", 0.6658, 0.6668, 0.5436], ["Si", 0.8335, 0.0007, 0.5449], ["Si", 0.6673, 0.1669, 0.544], ["Si", 0.8328, 0.4994, 0.5441], ["Si", 0.9995, 0.8335, 0.5433], ["Si", 0.9991, 0.3338, 0.5446], ["C", 0.1667, 0.5, 0.5299], ["C", 0.3333, 0.8333, 0.5299], ["C", 0.1667, 1.0, 0.5299], ["C", 0.3333, 0.3333, 0.5299], ["C", 0.5, 0.6667, 0.5299], ["C", 0.5, 0.1667, 0.5299], ["C", 0.6667, 0.5, 0.5299], ["C", 0.8333, 0.8333, 0.5299], ["C", 0.6667, 1.0, 0.5299], ["C", 0.8333, 0.3333, 0.5299], ["C", 0.0, 0.6667, 0.5299], ["C", 0.0, 0.1667, 0.5299], ["Si", 0.1667, 0.5, 0.4885], ["Si", 0.3333, 0.8333, 0.4885], ["Si", 0.1667, 1.0, 0.4885], ["Si", 0.3333, 0.3333, 0.4885], ["Si", 0.5, 0.6667, 0.4885], ["Si", 0.5, 0.1667, 0.4885], ["Si", 0.6667, 0.5, 0.4885], ["Si", 0.8333, 0.8333, 0.4885], ["Si", 0.6667, 1.0, 0.4885], ["Si", 0.8333, 0.3333, 0.4885], ["Si", 0.0, 0.6667, 0.4885], ["Si", 0.0, 0.1667, 0.4885], ["C", 0.1667, 0.6667, 0.4747], ["C", 0.3333, 0.0, 0.4747], ["C", 0.1667, 0.1667, 0.4747], ["C", 0.3333, 0.5, 0.4747], ["C", 0.5, 0.8333, 0.4747], ["C", 0.5, 0.3333, 0.4747], ["C", 0.6667, 0.6667, 0.4747], ["C", 0.8333, 0.0, 0.4747], ["C", 0.6667, 0.1667, 0.4747], ["C", 0.8333, 0.5, 0.4747], ["C", 0.0, 0.8333, 0.4747], ["C", 0.0, 0.3333, 0.4747], ["Si", 0.1667, 0.6667, 0.4335], ["Si", 0.3333, 0.0, 0.4335], ["Si", 0.1667, 0.1667, 0.4335], ["Si", 0.3333, 0.5, 0.4335], ["Si", 0.5, 0.8333, 0.4335], ["Si", 0.5, 0.3333, 0.4335], ["Si", 0.6667, 0.6667, 0.4335], ["Si", 0.8333, 0.0, 0.4335], ["Si", 0.6667, 0.1667, 0.4335], ["Si", 0.8333, 0.5, 0.4335], ["Si", 0.0, 0.8333, 0.4335], ["Si", 0.0, 0.3333, 0.4335], ["C", 1.0, 0.5, 0.4199], ["C", 0.1667, 0.8333, 0.4199], ["C", 0.0, 0.0, 0.4199], ["C", 0.1667, 0.3333, 0.4199], ["C", 0.3333, 0.6667, 0.4199], ["C", 0.3333, 0.1667, 0.4199], ["C", 0.5, 0.5, 0.4199], ["C", 0.6667, 0.8333, 0.4199], ["C", 0.5, 1.0, 0.4199], ["C", 0.6667, 0.3333, 0.4199], ["C", 0.8333, 0.6667, 0.4199], ["C", 0.8333, 0.1667, 0.4199], ["Si", 1.0, 0.5, 0.3785], ["Si", 0.1667, 0.8333, 0.3785], ["Si", 0.0, 0.0, 0.3785], ["Si", 0.1667, 0.3333, 0.3785], ["Si", 0.3333, 0.6667, 0.3785], ["Si", 0.3333, 0.1667, 0.3785], ["Si", 0.5, 0.5, 0.3785], ["Si", 0.6667, 0.8333, 0.3785], ["Si", 0.5, 1.0, 0.3785], ["Si", 0.6667, 0.3333, 0.3785], ["Si", 0.8333, 0.6667, 0.3785], ["Si", 0.8333, 0.1667, 0.3785], ["C", 0.1667, 0.6667, 0.3648], ["C", 0.3333, 0.0, 0.3648], ["C", 0.1667, 0.1667, 0.3648], ["C", 0.3333, 0.5, 0.3648], ["C", 0.5, 0.8333, 0.3648], ["C", 0.5, 0.3333, 0.3648], ["C", 0.6667, 0.6667, 0.3648], ["C", 0.8333, 0.0, 0.3648], ["C", 0.6667, 0.1667, 0.3648], ["C", 0.8333, 0.5, 0.3648], ["C", 0.0, 0.8333, 0.3648], ["C", 0.0, 0.3333, 0.3648], ["H", 0.1667, 0.6667, 0.3414], ["H", 0.3333, 0.0, 0.3414], ["H", 0.1667, 0.1667, 0.3414], ["H", 0.3333, 0.5, 0.3414], ["H", 0.5, 0.8333, 0.3414], ["H", 0.5, 0.3333, 0.3414], ["H", 0.6667, 0.6667, 0.3414], ["H", 0.8333, 0.0, 0.3414], ["H", 0.6667, 0.1667, 0.3414], ["H", 0.8333, 0.5, 0.3414], ["H", 0.0, 0.8333, 0.3414], ["H", 0.0, 0.3333, 0.3414], ["Si", 0.0013, 0.5018, 0.9992], ["Si", 0.1693, 0.8334, 0.0], ["Si", 0.0012, 0.9981, 0.0006], ["Si", 0.1678, 0.3284, 0.0008], ["Si", 0.3293, 0.6617, 0.9998], ["Si", 0.3348, 0.1674, 0.0024], ["Si", 0.499, 0.5012, 0.0008], ["Si", 0.6591, 0.8291, 0.9972], ["Si", 0.5021, 0.0048, 0.9992], ["Si", 0.6733, 0.3366, 0.0003], ["Si", 0.8323, 0.6706, 0.9994], ["Si", 0.8375, 0.1714, 0.9983], ["C", 0.1664, 0.666, 0.0136], ["C", 0.3348, 0.0008, 0.0141], ["C", 0.1666, 0.164, 0.0148], ["C", 0.3326, 0.4981, 0.014], ["C", 0.4966, 0.8329, 0.0124], ["C", 0.5037, 0.3357, 0.0136], ["C", 0.6648, 0.6677, 0.0133], ["C", 0.831, 0.9986, 0.0117], ["C", 0.6701, 0.1689, 0.0131], ["C", 0.8361, 0.5038, 0.0132], ["C", 0.0014, 0.8327, 0.0137], ["C", 0.0027, 0.3353, 0.0132], ["Si", 0.1665, 0.6664, 0.0549], ["Si", 0.3335, 0.9997, 0.0552], ["Si", 0.1662, 0.166, 0.0556], ["Si", 0.3332, 0.5, 0.0552], ["Si", 0.4996, 0.8334, 0.0543], ["Si", 0.5012, 0.3341, 0.0552], ["Si", 0.6664, 0.6673, 0.0547], ["Si", 0.8323, 0.9995, 0.054], ["Si", 0.6675, 0.1669, 0.0547], ["Si", 0.834, 0.5008, 0.0548], ["Si", 0.0001, 0.833, 0.055], ["Si", 0.0002, 0.3337, 0.0547], ["C", 0.1667, 0.5, 0.0686], ["C", 0.3333, 0.8333, 0.0686], ["C", 0.1667, 1.0, 0.0686], ["C", 0.3333, 0.3333, 0.0686], ["C", 0.5, 0.6667, 0.0686], ["C", 0.5, 0.1667, 0.0686], ["C", 0.6667, 0.5, 0.0686], ["C", 0.8333, 0.8333, 0.0686], ["C", 0.6667, 1.0, 0.0686], ["C", 0.8333, 0.3333, 0.0686], ["C", 0.0, 0.6667, 0.0686], ["C", 0.0, 0.1667, 0.0686], ["Si", 0.1667, 0.5, 0.11], ["Si", 0.3333, 0.8333, 0.11], ["Si", 0.1667, 1.0, 0.11], ["Si", 0.3333, 0.3333, 0.11], ["Si", 0.5, 0.6667, 0.11], ["Si", 0.5, 0.1667, 0.11], ["Si", 0.6667, 0.5, 0.11], ["Si", 0.8333, 0.8333, 0.11], ["Si", 0.6667, 1.0, 0.11], ["Si", 0.8333, 0.3333, 0.11], ["Si", 0.0, 0.6667, 0.11], ["Si", 0.0, 0.1667, 0.11], ["C", 0.1667, 0.6667, 0.1237], ["C", 0.3333, 0.0, 0.1237], ["C", 0.1667, 0.1667, 0.1237], ["C", 0.3333, 0.5, 0.1237], ["C", 0.5, 0.8333, 0.1237], ["C", 0.5, 0.3333, 0.1237], ["C", 0.6667, 0.6667, 0.1237], ["C", 0.8333, 0.0, 0.1237], ["C", 0.6667, 0.1667, 0.1237], ["C", 0.8333, 0.5, 0.1237], ["C", 0.0, 0.8333, 0.1237], ["C", 0.0, 0.3333, 0.1237], ["Si", 0.1667, 0.6667, 0.165], ["Si", 0.3333, 0.0, 0.165], ["Si", 0.1667, 0.1667, 0.165], ["Si", 0.3333, 0.5, 0.165], ["Si", 0.5, 0.8333, 0.165], ["Si", 0.5, 0.3333, 0.165], ["Si", 0.6667, 0.6667, 0.165], ["Si", 0.8333, 0.0, 0.165], ["Si", 0.6667, 0.1667, 0.165], ["Si", 0.8333, 0.5, 0.165], ["Si", 0.0, 0.8333, 0.165], ["Si", 0.0, 0.3333, 0.165], ["C", 1.0, 0.5, 0.1786], ["C", 0.1667, 0.8333, 0.1786], ["C", 0.0, 0.0, 0.1786], ["C", 0.1667, 0.3333, 0.1786], ["C", 0.3333, 0.6667, 0.1786], ["C", 0.3333, 0.1667, 0.1786], ["C", 0.5, 0.5, 0.1786], ["C", 0.6667, 0.8333, 0.1786], ["C", 0.5, 1.0, 0.1786], ["C", 0.6667, 0.3333, 0.1786], ["C", 0.8333, 0.6667, 0.1786], ["C", 0.8333, 0.1667, 0.1786], ["Si", 1.0, 0.5, 0.2199], ["Si", 0.1667, 0.8333, 0.2199], ["Si", 0.0, 0.0, 0.2199], ["Si", 0.1667, 0.3333, 0.2199], ["Si", 0.3333, 0.6667, 0.2199], ["Si", 0.3333, 0.1667, 0.2199], ["Si", 0.5, 0.5, 0.2199], ["Si", 0.6667, 0.8333, 0.2199], ["Si", 0.5, 1.0, 0.2199], ["Si", 0.6667, 0.3333, 0.2199], ["Si", 0.8333, 0.6667, 0.2199], ["Si", 0.8333, 0.1667, 0.2199], ["C", 0.1667, 0.6667, 0.2337], ["C", 0.3333, 0.0, 0.2337], ["C", 0.1667, 0.1667, 0.2337], ["C", 0.3333, 0.5, 0.2337], ["C", 0.5, 0.8333, 0.2337], ["C", 0.5, 0.3333, 0.2337], ["C", 0.6667, 0.6667, 0.2337], ["C", 0.8333, 0.0, 0.2337], ["C", 0.6667, 0.1667, 0.2337], ["C", 0.8333, 0.5, 0.2337], ["C", 0.0, 0.8333, 0.2337], ["C", 0.0, 0.3333, 0.2337], ["H", 0.1667, 0.6667, 0.2571], ["H", 0.3333, 0.0, 0.2571], ["H", 0.1667, 0.1667, 0.2571], ["H", 0.3333, 0.5, 0.2571], ["H", 0.5, 0.8333, 0.2571], ["H", 0.5, 0.3333, 0.2571], ["H", 0.6667, 0.6667, 0.2571], ["H", 0.8333, 0.0, 0.2571], ["H", 0.6667, 0.1667, 0.2571], ["H", 0.8333, 0.5, 0.2571], ["H", 0.0, 0.8333, 0.2571], ["H", 0.0, 0.3333, 0.2571], ["La", 0.1873, 0.1762, 0.8627], ["O", 0.2877, 0.0332, 0.687], ["N", 0.6353, 0.5095, 0.9145], ["La", 0.3812, 0.8378, 0.9327], ["La", 0.8198, 0.3649, 0.6705], ["La", 0.1662, 0.1875, 0.6682], ["La", 0.501, 0.4832, 0.8089], ["O", 0.9973, 0.8056, 0.8519], ["O", 0.0464, 0.0642, 0.9019], ["O", 0.1371, 0.7827, 0.9074], ["O", 0.406, 0.9024, 0.8811], ["O", 0.6057, 0.0932, 0.6858], ["O", 0.4581, 0.9759, 0.8052], ["O", 0.7688, 0.7095, 0.7962], ["O", 0.2633, 0.2758, 0.7227], ["O", 0.1798, 0.8361, 0.9643], ["La", 0.0346, 0.7792, 0.6618], ["Hf", 0.5711, 0.6543, 0.9286], ["O", 0.0026, 0.5045, 0.9629], ["O", 0.5001, 0.0155, 0.9636], ["O", 0.464, 0.8312, 0.7544], ["Hf", 0.5071, 0.689, 0.7326], ["O", 0.8272, 0.6794, 0.964], ["Hf", 0.9145, 0.3921, 0.7633], ["O", 0.7451, 0.1978, 0.7505], ["Hf", 0.5143, 0.0285, 0.8479], ["La", 0.4904, 0.8403, 0.6658], ["O", 0.5498, 0.3313, 0.6883], ["Hf", 0.197, 0.4264, 0.7276], ["O", 0.6445, 0.3176, 0.6343], ["La", 0.8942, 0.31, 0.856], ["O", 0.335, 0.1689, 0.6334], ["O", 0.3136, 0.6412, 0.9638], ["O", 0.1323, 0.3745, 0.8808], ["La", 0.284, 0.6752, 0.7962], ["O", 0.6253, 0.2357, 0.8548], ["La", 0.7485, 0.8175, 0.8513], ["O", 0.9821, 0.1523, 0.8363], ["O", 0.4913, 0.4927, 0.6337], ["La", 0.1854, 0.0134, 0.9322], ["O", 0.6198, 0.5756, 0.7335], ["O", 0.6994, 0.8101, 0.8994], ["Hf", 0.8076, 0.7025, 0.7535], ["O", 0.68, 0.3453, 0.9638], ["La", 0.0797, 0.0525, 0.7439], ["Hf", 0.1853, 0.8166, 0.8654], ["Hf", 0.4681, 0.1483, 0.6638], ["O", 0.1204, 0.5523, 0.751], ["O", 0.9841, 0.0351, 0.6983], ["Hf", 0.5151, 0.3347, 0.9428], ["O", 0.1633, 0.8113, 0.7924], ["O", 0.4908, 0.6822, 0.8359], ["O", 0.4754, 0.0031, 0.6328], ["O", 0.6512, 0.8189, 0.6355], ["La", 0.1438, 0.4397, 0.9334], ["O", 0.8239, 0.6722, 0.6331], ["O", 0.8511, 0.1853, 0.9627], ["O", 0.7858, 0.8955, 0.7527], ["O", 0.8312, 0.4475, 0.885], ["La", 0.6703, 0.0038, 0.7825], ["O", 0.4294, 0.2195, 0.9061], ["La", 0.6437, 0.5936, 0.6709], ["N", 0.1888, 0.6437, 0.848], ["La", 0.2242, 0.8092, 0.73], ["La", 0.9174, 0.6249, 0.8179], ["O", 0.1738, 0.3146, 0.9653], ["O", 0.3422, 0.1782, 0.9663], ["O", 0.8523, 0.5933, 0.6867], ["Hf", 0.3033, 0.0433, 0.7967], ["O", 0.4895, 0.4927, 0.9638], ["O", 0.2072, 0.7236, 0.6822], ["O", 0.3032, 0.0424, 0.7519], ["Hf", 0.3115, 0.5528, 0.8625], ["Hf", 0.0831, 0.2703, 0.8019], ["O", 0.1732, 0.3621, 0.635], ["O", 0.3, 0.0222, 0.844], ["O", 0.2509, 0.4326, 0.8209], ["O", 0.005, 0.8081, 0.7358], ["O", 0.0214, 0.9932, 0.6355], ["La", 0.7985, 0.068, 0.7079], ["O", 0.3313, 0.6634, 0.6328], ["O", 0.3837, 0.6123, 0.9062], ["O", 0.0309, 0.2585, 0.7583], ["La", 0.8973, 0.5896, 0.9278], ["O", 0.6864, 0.0087, 0.8378], ["N", 0.0133, 0.5275, 0.6382], ["La", 0.4818, 0.2866, 0.7363], ["O", 0.6933, 0.5523, 0.8449], ["O", 0.4148, 0.3959, 0.8599], ["Hf", 0.1748, 0.529, 0.6635], ["O", 0.1595, 0.1245, 0.7969], ["O", 0.8318, 0.5253, 0.7662], ["Hf", 0.604, 0.3973, 0.8762], ["O", 0.0115, 0.9982, 0.9647], ["O", 0.8312, 0.1831, 0.6372], ["O", 0.3723, 0.5353, 0.764], ["N", 0.0474, 0.3655, 0.6941], ["O", 0.4618, 0.2594, 0.7903], ["N", 0.64, 0.8139, 0.9595], ["La", 0.84, 0.0052, 0.9352], ["N", 0.9496, 0.3769, 0.8056], ["O", 0.6434, 0.8208, 0.6998], ["N", 0.3538, 0.5902, 0.7016]]}, "structure_after_r2scan": {"lattice_angstrom": [[9.228, 5.328, 0.0], [-9.228, 5.328, 0.0], [0.0, 0.0, 45.79]], "sites_fractional": [["Si", 0.9992, 0.5014, 0.6015], ["Si", 0.1676, 0.8335, 0.5899], ["Si", 0.0051, 0.0017, 0.6008], ["Si", 0.1679, 0.3411, 0.5991], ["Si", 0.3375, 0.6672, 0.5973], ["Si", 0.3351, 0.1713, 0.5979], ["Si", 0.4981, 0.498, 0.5987], ["Si", 0.6683, 0.8309, 0.5997], ["Si", 0.4997, 0.0005, 0.5974], ["Si", 0.6639, 0.33, 0.5987], ["Si", 0.8305, 0.6642, 0.5998], ["Si", 0.8342, 0.1684, 0.6018], ["C", 0.1675, 0.666, 0.5849], ["C", 0.3333, 0.0024, 0.5839], ["C", 0.1675, 0.1707, 0.5859], ["C", 0.3343, 0.5013, 0.5839], ["C", 0.5023, 0.835, 0.5848], ["C", 0.5008, 0.3335, 0.5842], ["C", 0.6667, 0.6654, 0.585], ["C", 0.8364, 0.0009, 0.5871], ["C", 0.6674, 0.1656, 0.5851], ["C", 0.8328, 0.4993, 0.5861], ["C", 0.999, 0.8325, 0.5852], ["C", 0.9991, 0.3354, 0.5859], ["Si", 0.1663, 0.6652, 0.5428], ["Si", 0.334, 0.0012, 0.5423], ["Si", 0.1664, 0.1682, 0.5442], ["Si", 0.3338, 0.5, 0.5434], ["Si", 0.5014, 0.8337, 0.5436], ["Si", 0.5003, 0.3338, 0.5435], ["Si", 0.6664, 0.6658, 0.544], ["Si", 0.8342, 0.0009, 0.5449], ["Si", 0.6677, 0.1665, 0.544], ["Si", 0.8327, 0.499, 0.5444], ["Si", 0.9987, 0.8329, 0.543], ["Si", 0.999, 0.3333, 0.5446], ["C", 0.1667, 0.5, 0.5299], ["C", 0.3333, 0.8333, 0.5299], ["C", 0.1667, 1.0, 0.5299], ["C", 0.3333, 0.3333, 0.5299], ["C", 0.5, 0.6667, 0.5299], ["C", 0.5, 0.1667, 0.5299], ["C", 0.6667, 0.5, 0.5299], ["C", 0.8333, 0.8333, 0.5299], ["C", 0.6667, 1.0, 0.5299], ["C", 0.8333, 0.3333, 0.5299], ["C", 0.0, 0.6667, 0.5299], ["C", 0.0, 0.1667, 0.5299], ["Si", 0.1667, 0.5, 0.4885], ["Si", 0.3333, 0.8333, 0.4885], ["Si", 0.1667, 1.0, 0.4885], ["Si", 0.3333, 0.3333, 0.4885], ["Si", 0.5, 0.6667, 0.4885], ["Si", 0.5, 0.1667, 0.4885], ["Si", 0.6667, 0.5, 0.4885], ["Si", 0.8333, 0.8333, 0.4885], ["Si", 0.6667, 1.0, 0.4885], ["Si", 0.8333, 0.3333, 0.4885], ["Si", 0.0, 0.6667, 0.4885], ["Si", 0.0, 0.1667, 0.4885], ["C", 0.1667, 0.6667, 0.4747], ["C", 0.3333, 0.0, 0.4747], ["C", 0.1667, 0.1667, 0.4747], ["C", 0.3333, 0.5, 0.4747], ["C", 0.5, 0.8333, 0.4747], ["C", 0.5, 0.3333, 0.4747], ["C", 0.6667, 0.6667, 0.4747], ["C", 0.8333, 0.0, 0.4747], ["C", 0.6667, 0.1667, 0.4747], ["C", 0.8333, 0.5, 0.4747], ["C", 0.0, 0.8333, 0.4747], ["C", 0.0, 0.3333, 0.4747], ["Si", 0.1667, 0.6667, 0.4335], ["Si", 0.3333, 0.0, 0.4335], ["Si", 0.1667, 0.1667, 0.4335], ["Si", 0.3333, 0.5, 0.4335], ["Si", 0.5, 0.8333, 0.4335], ["Si", 0.5, 0.3333, 0.4335], ["Si", 0.6667, 0.6667, 0.4335], ["Si", 0.8333, 0.0, 0.4335], ["Si", 0.6667, 0.1667, 0.4335], ["Si", 0.8333, 0.5, 0.4335], ["Si", 0.0, 0.8333, 0.4335], ["Si", 0.0, 0.3333, 0.4335], ["C", 1.0, 0.5, 0.4199], ["C", 0.1667, 0.8333, 0.4199], ["C", 0.0, 0.0, 0.4199], ["C", 0.1667, 0.3333, 0.4199], ["C", 0.3333, 0.6667, 0.4199], ["C", 0.3333, 0.1667, 0.4199], ["C", 0.5, 0.5, 0.4199], ["C", 0.6667, 0.8333, 0.4199], ["C", 0.5, 1.0, 0.4199], ["C", 0.6667, 0.3333, 0.4199], ["C", 0.8333, 0.6667, 0.4199], ["C", 0.8333, 0.1667, 0.4199], ["Si", 1.0, 0.5, 0.3785], ["Si", 0.1667, 0.8333, 0.3785], ["Si", 0.0, 0.0, 0.3785], ["Si", 0.1667, 0.3333, 0.3785], ["Si", 0.3333, 0.6667, 0.3785], ["Si", 0.3333, 0.1667, 0.3785], ["Si", 0.5, 0.5, 0.3785], ["Si", 0.6667, 0.8333, 0.3785], ["Si", 0.5, 1.0, 0.3785], ["Si", 0.6667, 0.3333, 0.3785], ["Si", 0.8333, 0.6667, 0.3785], ["Si", 0.8333, 0.1667, 0.3785], ["C", 0.1667, 0.6667, 0.3648], ["C", 0.3333, 0.0, 0.3648], ["C", 0.1667, 0.1667, 0.3648], ["C", 0.3333, 0.5, 0.3648], ["C", 0.5, 0.8333, 0.3648], ["C", 0.5, 0.3333, 0.3648], ["C", 0.6667, 0.6667, 0.3648], ["C", 0.8333, 0.0, 0.3648], ["C", 0.6667, 0.1667, 0.3648], ["C", 0.8333, 0.5, 0.3648], ["C", 0.0, 0.8333, 0.3648], ["C", 0.0, 0.3333, 0.3648], ["H", 0.1667, 0.6667, 0.3414], ["H", 0.3333, 0.0, 0.3414], ["H", 0.1667, 0.1667, 0.3414], ["H", 0.3333, 0.5, 0.3414], ["H", 0.5, 0.8333, 0.3414], ["H", 0.5, 0.3333, 0.3414], ["H", 0.6667, 0.6667, 0.3414], ["H", 0.8333, 0.0, 0.3414], ["H", 0.6667, 0.1667, 0.3414], ["H", 0.8333, 0.5, 0.3414], ["H", 0.0, 0.8333, 0.3414], ["H", 0.0, 0.3333, 0.3414], ["Si", 0.0024, 0.4975, 0.9992], ["Si", 0.1624, 0.8282, 0.0003], ["Si", 0.9995, 0.9976, 0.0007], ["Si", 0.1626, 0.3259, 0.0006], ["Si", 0.3305, 0.6644, 0.0004], ["Si", 0.3325, 0.1665, 0.0021], ["Si", 0.4965, 0.4977, 0.0], ["Si", 0.6616, 0.8334, 0.9969], ["Si", 0.4975, 0.0036, 0.9999], ["Si", 0.6693, 0.3325, 0.0003], ["Si", 0.8277, 0.6683, 0.9988], ["Si", 0.8318, 0.1679, 0.9993], ["C", 0.1653, 0.664, 0.0139], ["C", 0.3294, 0.9978, 0.014], ["C", 0.165, 0.1635, 0.0147], ["C", 0.3306, 0.4967, 0.0133], ["C", 0.4975, 0.8341, 0.0126], ["C", 0.5016, 0.3343, 0.0139], ["C", 0.6617, 0.6664, 0.0127], ["C", 0.831, 0.9985, 0.0124], ["C", 0.6659, 0.1664, 0.0139], ["C", 0.8352, 0.5022, 0.0122], ["C", 0.9962, 0.8301, 0.0137], ["C", 0.9991, 0.3317, 0.0137], ["Si", 0.1663, 0.666, 0.055], ["Si", 0.3324, 0.9991, 0.0551], ["Si", 0.166, 0.1658, 0.0555], ["Si", 0.3329, 0.4994, 0.0549], ["Si", 0.5, 0.8337, 0.0544], ["Si", 0.5007, 0.3339, 0.0551], ["Si", 0.6658, 0.6669, 0.0544], ["Si", 0.8324, 0.9993, 0.0543], ["Si", 0.6666, 0.1664, 0.0549], ["Si", 0.8341, 0.5008, 0.0543], ["Si", 0.999, 0.8324, 0.0549], ["Si", 0.9997, 0.3331, 0.0548], ["C", 0.1667, 0.5, 0.0686], ["C", 0.3333, 0.8333, 0.0686], ["C", 0.1667, 1.0, 0.0686], ["C", 0.3333, 0.3333, 0.0686], ["C", 0.5, 0.6667, 0.0686], ["C", 0.5, 0.1667, 0.0686], ["C", 0.6667, 0.5, 0.0686], ["C", 0.8333, 0.8333, 0.0686], ["C", 0.6667, 1.0, 0.0686], ["C", 0.8333, 0.3333, 0.0686], ["C", 0.0, 0.6667, 0.0686], ["C", 0.0, 0.1667, 0.0686], ["Si", 0.1667, 0.5, 0.11], ["Si", 0.3333, 0.8333, 0.11], ["Si", 0.1667, 1.0, 0.11], ["Si", 0.3333, 0.3333, 0.11], ["Si", 0.5, 0.6667, 0.11], ["Si", 0.5, 0.1667, 0.11], ["Si", 0.6667, 0.5, 0.11], ["Si", 0.8333, 0.8333, 0.11], ["Si", 0.6667, 1.0, 0.11], ["Si", 0.8333, 0.3333, 0.11], ["Si", 0.0, 0.6667, 0.11], ["Si", 0.0, 0.1667, 0.11], ["C", 0.1667, 0.6667, 0.1237], ["C", 0.3333, 0.0, 0.1237], ["C", 0.1667, 0.1667, 0.1237], ["C", 0.3333, 0.5, 0.1237], ["C", 0.5, 0.8333, 0.1237], ["C", 0.5, 0.3333, 0.1237], ["C", 0.6667, 0.6667, 0.1237], ["C", 0.8333, 0.0, 0.1237], ["C", 0.6667, 0.1667, 0.1237], ["C", 0.8333, 0.5, 0.1237], ["C", 0.0, 0.8333, 0.1237], ["C", 0.0, 0.3333, 0.1237], ["Si", 0.1667, 0.6667, 0.165], ["Si", 0.3333, 0.0, 0.165], ["Si", 0.1667, 0.1667, 0.165], ["Si", 0.3333, 0.5, 0.165], ["Si", 0.5, 0.8333, 0.165], ["Si", 0.5, 0.3333, 0.165], ["Si", 0.6667, 0.6667, 0.165], ["Si", 0.8333, 0.0, 0.165], ["Si", 0.6667, 0.1667, 0.165], ["Si", 0.8333, 0.5, 0.165], ["Si", 0.0, 0.8333, 0.165], ["Si", 0.0, 0.3333, 0.165], ["C", 1.0, 0.5, 0.1786], ["C", 0.1667, 0.8333, 0.1786], ["C", 0.0, 0.0, 0.1786], ["C", 0.1667, 0.3333, 0.1786], ["C", 0.3333, 0.6667, 0.1786], ["C", 0.3333, 0.1667, 0.1786], ["C", 0.5, 0.5, 0.1786], ["C", 0.6667, 0.8333, 0.1786], ["C", 0.5, 1.0, 0.1786], ["C", 0.6667, 0.3333, 0.1786], ["C", 0.8333, 0.6667, 0.1786], ["C", 0.8333, 0.1667, 0.1786], ["Si", 1.0, 0.5, 0.2199], ["Si", 0.1667, 0.8333, 0.2199], ["Si", 0.0, 0.0, 0.2199], ["Si", 0.1667, 0.3333, 0.2199], ["Si", 0.3333, 0.6667, 0.2199], ["Si", 0.3333, 0.1667, 0.2199], ["Si", 0.5, 0.5, 0.2199], ["Si", 0.6667, 0.8333, 0.2199], ["Si", 0.5, 1.0, 0.2199], ["Si", 0.6667, 0.3333, 0.2199], ["Si", 0.8333, 0.6667, 0.2199], ["Si", 0.8333, 0.1667, 0.2199], ["C", 0.1667, 0.6667, 0.2337], ["C", 0.3333, 0.0, 0.2337], ["C", 0.1667, 0.1667, 0.2337], ["C", 0.3333, 0.5, 0.2337], ["C", 0.5, 0.8333, 0.2337], ["C", 0.5, 0.3333, 0.2337], ["C", 0.6667, 0.6667, 0.2337], ["C", 0.8333, 0.0, 0.2337], ["C", 0.6667, 0.1667, 0.2337], ["C", 0.8333, 0.5, 0.2337], ["C", 0.0, 0.8333, 0.2337], ["C", 0.0, 0.3333, 0.2337], ["H", 0.1667, 0.6667, 0.2571], ["H", 0.3333, 0.0, 0.2571], ["H", 0.1667, 0.1667, 0.2571], ["H", 0.3333, 0.5, 0.2571], ["H", 0.5, 0.8333, 0.2571], ["H", 0.5, 0.3333, 0.2571], ["H", 0.6667, 0.6667, 0.2571], ["H", 0.8333, 0.0, 0.2571], ["H", 0.6667, 0.1667, 0.2571], ["H", 0.8333, 0.5, 0.2571], ["H", 0.0, 0.8333, 0.2571], ["H", 0.0, 0.3333, 0.2571], ["La", 0.2566, 0.202, 0.8659], ["O", 0.2931, 0.0352, 0.6865], ["N", 0.6616, 0.4967, 0.9145], ["La", 0.4294, 0.848, 0.9318], ["La", 0.825, 0.3537, 0.6698], ["La", 0.1811, 0.196, 0.6675], ["La", 0.5614, 0.515, 0.8058], ["O", 0.0566, 0.8259, 0.8501], ["O", 0.0522, 0.049, 0.897], ["O", 0.1796, 0.7838, 0.9075], ["O", 0.4545, 0.9246, 0.8818], ["O", 0.6081, 0.0832, 0.6868], ["O", 0.5157, 0.0071, 0.8074], ["O", 0.8222, 0.6845, 0.7829], ["O", 0.2972, 0.2816, 0.7209], ["O", 0.1547, 0.8174, 0.9647], ["La", 0.0418, 0.8045, 0.6701], ["Hf", 0.6283, 0.6648, 0.9314], ["O", 0.0147, 0.495, 0.9629], ["O", 0.4917, 0.0159, 0.9643], ["O", 0.4884, 0.8299, 0.7575], ["Hf", 0.5552, 0.7061, 0.7344], ["O", 0.8122, 0.6732, 0.9628], ["Hf", 0.9556, 0.37, 0.7623], ["O", 0.7844, 0.1757, 0.7504], ["Hf", 0.5641, 0.0608, 0.8498], ["La", 0.5036, 0.8376, 0.6658], ["O", 0.5701, 0.3286, 0.6874], ["Hf", 0.2371, 0.4366, 0.7271], ["O", 0.6516, 0.3164, 0.6344], ["La", 0.9459, 0.3215, 0.8561], ["O", 0.3426, 0.1683, 0.6335], ["O", 0.325, 0.6547, 0.9643], ["O", 0.1916, 0.3894, 0.882], ["La", 0.3221, 0.669, 0.7971], ["O", 0.6693, 0.2695, 0.8568], ["La", 0.8666, 0.8862, 0.8582], ["O", 0.0294, 0.1465, 0.8377], ["O", 0.4877, 0.4867, 0.6338], ["La", 0.1865, 0.0, 0.9331], ["O", 0.6353, 0.5642, 0.731], ["O", 0.7662, 0.8115, 0.9028], ["Hf", 0.8478, 0.6477, 0.7395], ["O", 0.6718, 0.3342, 0.9642], ["La", 0.124, 0.0508, 0.742], ["Hf", 0.2357, 0.8242, 0.8658], ["Hf", 0.4746, 0.1426, 0.6636], ["O", 0.1557, 0.5513, 0.7527], ["O", 0.0071, 0.0185, 0.6975], ["Hf", 0.515, 0.327, 0.9408], ["O", 0.2118, 0.8223, 0.7923], ["O", 0.5209, 0.6939, 0.8299], ["O", 0.4775, 0.9983, 0.6328], ["O", 0.6575, 0.8156, 0.6349], ["La", 0.1947, 0.4654, 0.9324], ["O", 0.8368, 0.6727, 0.6353], ["O", 0.8334, 0.1743, 0.964], ["O", 0.7688, 0.8874, 0.7495], ["O", 0.8943, 0.4852, 0.8839], ["La", 0.7047, 0.9969, 0.7849], ["O", 0.3896, 0.1967, 0.9084], ["La", 0.6425, 0.5858, 0.6702], ["N", 0.2387, 0.6511, 0.849], ["La", 0.2741, 0.8075, 0.7303], ["La", 0.9765, 0.659, 0.8125], ["O", 0.1601, 0.3103, 0.9648], ["O", 0.3411, 0.1788, 0.9663], ["O", 0.8572, 0.6047, 0.6943], ["Hf", 0.3478, 0.0535, 0.7968], ["O", 0.4925, 0.4881, 0.9625], ["O", 0.2132, 0.7294, 0.6813], ["O", 0.3481, 0.0471, 0.7517], ["Hf", 0.3734, 0.5681, 0.8624], ["Hf", 0.1271, 0.2625, 0.8029], ["O", 0.1759, 0.363, 0.6349], ["O", 0.3462, 0.0385, 0.8442], ["O", 0.2907, 0.4216, 0.8226], ["O", 0.0534, 0.8076, 0.7315], ["O", 0.0301, 0.9952, 0.6357], ["La", 0.8178, 0.0538, 0.7078], ["O", 0.335, 0.6642, 0.6329], ["O", 0.4443, 0.6317, 0.9065], ["O", 0.0781, 0.2586, 0.7589], ["La", 0.9294, 0.5974, 0.9307], ["O", 0.7444, 0.0481, 0.8476], ["N", 0.0131, 0.5181, 0.6389], ["La", 0.5191, 0.2902, 0.7364], ["O", 0.7679, 0.6135, 0.8429], ["O", 0.4853, 0.4341, 0.8594], ["Hf", 0.1801, 0.5342, 0.6633], ["O", 0.1869, 0.1088, 0.7946], ["O", 0.846, 0.4752, 0.7542], ["Hf", 0.6863, 0.4551, 0.8724], ["O", 0.0088, 0.9973, 0.9647], ["O", 0.8325, 0.1795, 0.6371], ["O", 0.4164, 0.5438, 0.7648], ["N", 0.075, 0.3689, 0.6954], ["O", 0.4936, 0.2742, 0.7906], ["N", 0.6527, 0.8292, 0.9588], ["La", 0.8629, 0.0311, 0.9339], ["N", 0.9866, 0.3663, 0.8056], ["O", 0.6673, 0.8115, 0.6963], ["N", 0.3825, 0.6149, 0.7037]]}, "definitions": "The barrier for holes is the channel's valence edge less the insulator's, and that for electrons is the insulator's conduction edge less the channel's. By our own rule, the glass's valence edge passes over one filled level for every 20 anions, which in oxides usually puts it 0.2 to 0.7 eV under the highest, and with nitrogen can put it further. Its conduction edge passes over up to as many empty levels that are spread over fewer than ten atoms.", "run_times": ["r²SCAN and HSE06 on the channel's crystal (8 atoms): 8 s on 16 vCPUs (Intel Xeon).", "melt, quench and vibrations of the glass with PET-MAD, 6 runs (97 atoms): 1,845 to 2,354 s each on 4 vCPUs (AMD EPYC).", "r²SCAN relaxation of the glass in the DFT code, 6 runs (97 atoms): 405 to 953 s each on 16 vCPUs (AMD EPYC, Intel Xeon).", "levels of the glass in the DFT code, once with HSE06 and twice with dielectric-dependent PBE0, 6 runs (97 atoms): 450 to 757 s each on 16 vCPUs (AMD EPYC, Intel Xeon).", "melt and quench of the insulator on the channel with PET-MAD, 10 runs (271 atoms): 576 to 1,571 s each on 16 vCPUs (AMD EPYC, Intel Xeon).", "r²SCAN relaxation of the stack in the DFT code, 10 runs (367 atoms): 285 to 672 s each on 16 vCPUs (AMD EPYC, Intel Xeon)."]}